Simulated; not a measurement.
{"formula": "Co4Pd3", "space_group": "I4/mmm", "property": "relaxed structure and formation energy", "method": {"name": "r²SCAN", "program": "dft", "known_error": "On magnetic metals in our tests, it missed measured formation enthalpies by 0.08 eV per atom and volumes by 2% on average. Its competing phases and elements may have used one too. Put on one zero, their energies agreed within 0.13 meV per atom in nine of ten, but about one magnetic run in fifty ended in another state."}, "notes": ["A learned potential took the relaxation's first steps, and DFT finished it. No distortion of lower symmetry was looked for, except any that an order of spins or orbitals brings, so the crystal may be unstable against one.", "The hull is built from a list of measured and predicted phases of these elements, in the same method. Most of those were relaxed by a learned potential and then loosely by DFT, which in a few left the potential's cell as it was.", "In our tests the cohesive energies of 22 transition metals missed by 0.4 eV per atom on average, and a compound carries its elements' errors in proportion.", "The states at the Fermi level are averaged over about 0.1 eV.", "A label such as Co1 counts that element's sites, in the structure's order.", "The formation energy is relative to ferromagnetic fcc Co (lower in r²SCAN than its usual form) and fcc Pd (ferromagnetic in r²SCAN, unlike the real metal; the moments lower it by about 10 meV per atom).", "Our list of phases has no other structure of this formula, so none was compared.", "r²SCAN puts the magnetic metals Cr, Fe and Co too low in energy beside many of their compounds, so one that has been made can seem unstable, most of all where that element is among its competing phases. In our tests, the formation energies of CoSb, Co₂P, Zr₂Co, HfCo₂, FeGe, FeSi and Cr₃Si lay about 0.1 to 0.2 eV per atom above measured ones, but those of Pt's alloys with Cr or Fe (CrPt₃, FePt, FePt₃ and Fe₃Pt) lay about as far below.", "r²SCAN can give a metal moments that are too large, or that the real one lacks, and can choose the wrong order."], "structure": {"cell": {"a": 2.642, "c": 25.436}, "sites": [["Co", "4e", 0, 0, 0.1357], ["Co", "4e", 0, 0, 0.4261], ["Pd", "2a", 0, 0, 0], ["Pd", "4e", 0, 0, 0.2918]], "relaxed_in": "r²SCAN", "before_relaxation": {"source": "a calculated one from the Alexandria database", "space_group": "I4/mmm", "cell": {"a": 2.669, "c": 25.454}, "sites": [["Co", "4e", 0, 0, 0.1344], ["Co", "4e", 0, 0, 0.4256], ["Pd", "2a", 0, 0, 0], ["Pd", "4e", 0, 0, 0.2919]]}}, "values": {"formation_energy_eV_per_atom": 0.03, "energy_above_hull_meV_per_atom": 46, "cohesive_energy_eV_per_atom": 4.43, "band_gap_eV": 0.0, "states_at_fermi_level_per_eV_per_atom": 0.77, "unenhanced_sommerfeld_coefficient_mJ_per_K2_per_mol_of_atoms": 1.81, "density_g_per_cm3": 10.38, "volume_Å3_per_atom": 12.68, "magnetic_order": "ferromagnetic", "kind_of_order_is_decided_in_this_method": true, "net_moment_μB_per_formula_unit": 8.67, "dimensions_of_bonding": 3, "is_polar": false, "nearest_neighbours_Å": {"Co–Co": 2.44, "Co–Pd": 2.63, "Pd–Pd": 2.64}, "neighbours": {"Co1": "8 Co (4 at 2.44 and 4 at 2.64 Å) and 4 Pd at 2.63 Å [cuboctahedron]", "Co2": "8 Co (4 at 2.44 and 4 at 2.64 Å) and 4 Pd at 2.65 Å [cuboctahedron]", "Pd1": "4 Pd at 2.64 Å and 8 Co at 2.65 Å [cuboctahedron]", "Pd2": "4 Co at 2.63 Å and 8 Pd (4 at 2.64 and 4 at 2.83 Å) [cuboctahedron]"}, "lowest_mixture_of_other_formulas": [{"formula": "CoPd2", "space_group": "I4/mmm", "share_of_atoms": 0.643, "formation_energy_eV_per_atom": -0.025, "structure_is_from": "Alexandria"}, {"formula": "Co", "share_of_atoms": 0.357}], "energy_above_that_mixture_meV_per_atom": 46}, "notes_on_the_results": {"notes": ["The relaxed crystal is itself among the listed phases, one from Alexandria."]}, "run_times": {"relaxation_and_ground_state": ["The learned potential PET-OMat, first guess at the structure, which DFT may not use (7 atoms): 7 s on 4 vCPUs (Intel Xeon).", "r²SCAN single point, 14 runs: from 6 s (7 atoms, 484 k-points, light settings) to 32 s (14 atoms, 242 k-points, spin-polarised, light settings) on 4 vCPUs (AMD EPYC), summing to 4.3 min.", "r²SCAN single point, 12 runs (spin-polarised): from 14 s (14 atoms, 256 k-points, light settings) to 41 s (28 atoms, 288 k-points) on 16 vCPUs (AMD EPYC), summing to 4.1 min.", "r²SCAN relaxation, 8 runs (spin-polarised): from 11 s (7 atoms, 400 k-points, 6 steps) to 1.8 min (28 atoms, 120 k-points, 12 steps) on 16 vCPUs (AMD EPYC), summing to 4.2 min.", "r²SCAN single point (7 atoms, 484 k-points, spin-polarised, light settings): 26 s on 4 vCPUs (AMD EPYC).", "r²SCAN single point with band energies (7 atoms, 968 k-points, bands at 245 k-points, spin-polarised): 18 s on 16 vCPUs (AMD EPYC).", "Together these used 2.6 vCPU-hours."]}}